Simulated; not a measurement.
{"formula": "Ba2CuAuSb2", "space_group": "P-6m2", "property": "surface energy and work function", "of": {"face": "(1 1 -2 4)", "termination": "Ba2CuAuSb2, with Ba2CuAuSb2 at 1.66 Å beneath it as cut"}, "method": {"name": "r²SCAN+rVV10 on a slab", "program": "dft", "known_error": "In our r²SCAN tests, work functions were 0.2 eV too low on average and up to 0.7 (37 faces of 16 crystals), and five elements' mean surface energies within 21% of measurement; compounds' are untested."}, "notes": ["The surface stress is rough: in our test on one face of a metal, it went from 0.8 to 1.9 N/m with the mesh and the thickness.", "The slab is bare and stoichiometric. A learned potential (PET-OMat) chose its cut and starting positions, from which r²SCAN+rVV10 relaxed it. A reconstruction may have been missed, and no other thickness was tried.", "The values leave out spin–orbit coupling."], "caution": "Some of these results are doubtful; see the notes after them.", "structure": {"cell": {"a": 4.691, "c": 9.384}, "sites": [["Ba", "2g", 0, 0, 0.2487], ["Cu", "1c", "1/3", "2/3", 0], ["Au", "1f", "2/3", "1/3", 0.5], ["Sb", "1d", "1/3", "2/3", 0.5], ["Sb", "1e", "2/3", "1/3", 0]], "relaxed_in": "r²SCAN+rVV10", "starting_structure": "a calculated one from the Open Quantum Materials Database", "slab": {"atoms": 42, "thickness_A": 11.6, "surface_cell": {"a": 8.13, "b": 13.27, "gamma": 90.0}}}, "values": {"surface_energy_J_per_m2": 0.72, "work_function_eV": null, "tensile_surface_stress_averaged_over_directions_N_per_m": 0.4, "outer_atoms_move_out_from_slab_middle_A": {"Ba": -0.04, "Au": -0.34, "Cu": -0.59, "Sb": {"least": -0.14, "greatest": 0.27}}}, "ground_state": {"method": "r²SCAN+rVV10", "program": "dft", "energy_above_hull_meV_per_atom": 11, "magnetic_order": "none"}, "notes_on_the_results": {"notes": ["Those differ slightly, which adds to the error of any difference between the runs, and can by itself fail a check.", "The crystal has next to no gap, but the slab has one of 0.43 eV, and its Fermi level is taken at the middle of that. So its levels are unreliable, and aren't given as values.", "The cut breaks 11.1 Ba–Sb (3.58 to 3.59 Å), 5.6 Ba–Au (3.59 Å), 5.6 Ba–Cu (3.58 Å), 1.9 Au–Sb (2.71 Å) and 1.9 Cu–Sb (2.71 Å) bonds per nm², for the two new faces together.", "The remaining notes are on the crystal's structure and ground state.", "The crystal's relaxation began in space group P3m1 with 6 atoms in the primitive cell, and ended within 0.03 Å of the higher symmetry of space group P-6m2.", "The ground state's bands, in r²SCAN+rVV10, touch or overlap only slightly, and that functional can close a real gap.", "Spin–orbit coupling takes the ground state's density of states at the Fermi level from 0.05 to 0.02 per eV per atom."]}, "run_times": {"this_property": ["The learned potential PET-OMat, first guess at the structure, which DFT may not use (6 atoms): 9 s on 4 vCPUs (Intel Xeon).", "The learned potential PET-OMat, screening and relaxations of candidate slabs, 3 runs (at most 112 atoms): from 22 s (1 face) to 4.1 min (13 faces) on 16 vCPUs, summing to 5.0 min.", "r²SCAN+rVV10 relaxation in a fixed cell, 2 runs (cell with vacuum): 67 s (24 atoms, 32 k-points, 6 steps) and 2.5 min (42 atoms, 15 k-points, 5 steps) on 16 vCPUs.", "r²SCAN+rVV10 single point, 5 runs: from 21 s (6 atoms, 1,152 k-points) to 2.7 min (24 atoms, 72 k-points, cell with vacuum) on 16 vCPUs, summing to 6.8 min.", "r²SCAN+rVV10 single point with band energies, 2 runs (cell with vacuum): 1.9 min (24 atoms, 72 k-points, bands at 18 k-points) and 2.7 min (42 atoms, 35 k-points, bands at 17 k-points) on 16 vCPUs.", "r²SCAN+rVV10 relaxation in a fixed cell (24 atoms, 40 k-points, cell with vacuum, 4 steps): 6.9 min on 16 vCPUs (AMD EPYC).", "r²SCAN+rVV10 single point (24 atoms, 84 k-points, cell with vacuum): 7.1 min on 16 vCPUs (Intel Xeon).", "Together these used 9.1 vCPU-hours.", "These runs were for 3 cuts of its faces together."]}}